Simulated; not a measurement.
{"reaction": "[Zr(OH)₄(H₂O)₂] + CH₄N₂O ⇌ [Zr(CH₄N₂O)(OH)₄(H₂O)] + H₂O", "what": "Exchange of hydroxide, oxide or water for CH₄N₂O, to give Zr(IV) with 1 × urea, at a net charge of 0", "ligand": {"name": "urea", "as_a_neutral_molecule": "CH₄N₂O", "SMILES_without_its_movable_protons,_and_with_its_donors_numbered": "[NH2:2]C([NH2:3])=[O:1]"}, "about": "An equilibrium in water at 25 °C and infinite dilution, of the sort that decides what wet etches, cleans and polishes dissolve and keep in solution. A complex here has one central atom, and is given in its lowest form found, with whatever number of bound waters that has. Ions and ligands are crossed to fill series, so many of these species would really precipitate, polymerise or react further, or form too slowly to be seen, and none of that is considered.", "series": ["Exchange of hydroxide, oxide or water for CH₄N₂O, to give M(IV) with 1 × urea, at a net charge of 0", "Exchange of hydroxide, oxide or water for L, with a charge of 0, to give Zr(IV) with 1 × L, at a net charge of 0", "Exchange of hydroxide, oxide or water for CH₄N₂O, to give Zr(IV) with n × urea, at a net charge of 0", "Exchange of hydroxide, oxide or water for CH₄N₂O, to give Zr(IV) with 1 × urea, at a net charge of q"], "method": {"solvent": "There are two models of the water, both inside a continuum. The fuller one gives each solute 12 explicit outer waters, beyond any that are bound to its centre. The other has no outer waters. The continuum has no hydrogen bonds, and hydrates small or highly charged ions too weakly, so without outer waters a reaction that neutralises charge is often too favourable by many powers of ten.", "structures": "The learned potential OrbMol-v2, with a cheap continuum and corrections from DFT, searched the number of bound waters, the donors, the protons' places, the shape and the conformation. The lowest forms were then relaxed in B3LYP-D4 by PySCF, in C-PCM water with SMD's radii, with def2-SVP on H to F, def2-TZVP on heavier atoms (less the main groups' f functions), and diffuse functions on N, chalcogens and halogens. They were ranked by their free energy in ωB97M-V, the main method, less 8 kJ/mol for each bound water, which is our estimate of its gain from outer waters. The lowest was given outer waters, as were any close second and any likely form with one or two more bound waters, which may last only among outer ones. The lowest of those was then taken, by that method and the potential's vibrations, or by DFT's own where those were in doubt. It's used in every method. The model with no outer waters uses the form from which that cluster was begun, which needn't be its own lowest. Except under its clusters, a species is described below as it is with no outer waters.", "outer_waters": "The learned potential searched about 250 arrangements of the outer waters on that form, and B3LYP-D4 relaxed the whole of the likeliest cluster in which the solute keeps its protons and ligands. Its vibrations are from one-sided differences of DFT's forces, less the potential's estimate of their anharmonic error. A solute X has the chemical potential of X(H₂O)₁₂, less that of (H₂O)₁₂ at a twelfth of the liquid's concentration. One minimum so stands for the liquid's many arrangements. Bound waters may come off as it relaxes, which leaves more than 12 outer ones, and those further ones are subtracted at water's own chemical potential. The solute's conformation isn't searched again among the waters, so it may keep an inner hydrogen bond that they would really open. A free ligand, or an ion with only water's ligands, usually has the mean of two or three independent searches. Any CCSD(T) value with outer waters is ωB97M-V's, plus what CCSD(T) changes in the reaction without them, in which each proton is for this counted as H₃O⁺ less H₂O. There is none if a species has another form among the waters.", "free_energies": "All methods share the terms for nuclear motion: a rigid rotor with B3LYP-D4's unscaled harmonic vibrations, from differences of its forces, with Grimme's free-rotor entropy for modes under about 100 cm⁻¹. Small imaginary wavenumbers, which waters' nearly free turns often give, count as real. The terms include the spin's multiplicity and the symmetry number, which for a complex and its clusters is that of its donors on the nearest ideal polyhedron, halved if it's chiral and its ligand isn't. A linear complex has the whole molecule's, if that is larger. Other forms, conformers and orbital degeneracy aren't counted. Solutes are at 1 mol/L, and water is the pure liquid.", "stand_ins": "So it searched again, with a closed-shell element standing in for the centre, for the outer waters of [Zr(OH)₄(H₂O)₂], and for the outer waters of [Zr(CH₄N₂O)(OH)₄(H₂O)]. DFT relaxed both results with the real element, and the second was taken if it was clearly lower or a new form.", "energies": "Final energies are single points by PySCF, in the def2-TZVPD basis with density fitting, in SMD's continuum of water at 25 °C, with SMD18's radii for Br and I and at least 2 Å for each metal. Elements past Kr have def2's scalar-relativistic core potentials, and there is no other relativity, no spin–orbit coupling and no counterpoise correction. The second continuum is C-PCM, with 1.2 times the van der Waals radii (1.32 Å for H, and at least 2.4 Å for metals) and no surface tensions. The values in a vacuum are on the same structures. There most ions with two or more negative charges don't bind their last electrons, which only the basis holds in. CCSD(T) is a composite estimate of its basis limit in a vacuum, with ωB97M-V's solvation energy added: Hartree–Fock in quadruple zeta, MP2's correlation extrapolated from triple and quadruple zeta (both by PySCF), and Psi4's DLPNO-CCSD(T) less its local MP2 in triple zeta, with its normal cut-offs, but for a tight one on pairs and looser ones on triples. The bases are jun-cc-pV(n+d)Z for H, B to F and Al to Cl, cc-pwCVnZ for the d block, and aug-cc-pwCVnZ less its highest diffuse shell for the heavier p block, with core potentials from Cu on. The d block's outer cores and the heavier p block's d shells are correlated, and other cores are frozen. On 14 small reactions of ours, the local approximation was 0.014 eV (0.6% of their mean size) from canonical CCSD(T) on average, and at most 0.04 eV (3%), and bound every complex a little too weakly. ", "water": "With outer waters, a water molecule's chemical potential is the step from (H₂O)₁₂ to (H₂O)₁₃, by the means of about 16 searches of each. Without them, it's that of one molecule in the continuum, at 55.34 mol/L.", "properties": "Charges, spins and Wiberg's bond orders are of ωB97M-V's orbitals in SMD, in intrinsic atomic orbitals that are built on the free atoms' Hartree–Fock orbitals. The frontier levels are that calculation's too, where the lowest empty one is often a diffuse state, and the dipole is about the centre of mass.", "tests": "Of 464 species that were searched again with twice the starts, 13 came out over 14 kJ/mol lower with outer waters, which is 2.5 powers of ten in a constant, and 13 as much higher. The largest fall was 25 kJ/mol. Of 925 searches of outer waters on ions that had several, 1 ended over 25 kJ/mol above their middle one, or the lower of two. Such a stray is left out, but wouldn't be noticed in a complex with a ligand, which nearly always has only one. In 189 reactions with no outer waters, ωB97M-V/def2-QZVPPD was 2.9 kJ/mol from the main method on average (4.2% of their free energies' mean size). In 189 reactions with no outer waters, ωB97M-V by Psi4 was 0.9 kJ/mol from the main method on average (1.3% of their free energies' mean size).", "runs": "The runs below include those on rival forms, whose warnings needn't apply to the forms that are used."}, "results": [{"model": "with 12 outer waters", "equation": "[Zr(OH)₄(H₂O)₂] + CH₄N₂O ⇌ [Zr(CH₄N₂O)(OH)₄(H₂O)] + H₂O", "known_error": "We found too few measured constants of this sort to check it. As a rough guide, this is the check of our binding constants. Against 553 binding constants that were measured, or follow from measured constants, ωB97M-V's values with 12 outer waters were 2.5 powers of ten off on average (50% of their mean size), with a mean error of +1.8.", "scatter": "Independent searches of one solute's outer waters scatter by about 6 kJ/mol, which here is a standard deviation of about 1.3 in the value.", "log₁₀ K of exchange": {"ωB97M-V": 1.1, "PBE0-D3(BJ)": 1.0, "r²SCAN-D4": 0.4, "CCSD(T)": 0.9}, "agreement": "The 4 methods agree in sign, and span 0.7, or 64% of ωB97M-V's value. They share the structures and the model of the water, whose errors aren't in that spread."}, {"model": "with no outer waters", "equation": "[Zr(OH)₄(H₂O)₂] + CH₄N₂O ⇌ [Zr(CH₄N₂O)(OH)₄(H₂O)] + H₂O", "known_error": "We found too few measured constants of this sort to check it. As a rough guide, this is the check of our binding constants. Against 553 binding constants that were measured, or follow from measured constants, ωB97M-V's values with no outer waters were 9.3 powers of ten off on average (185% of their mean size), with a mean error of +9.3.", "log₁₀ K of exchange": {"ωB97M-V": 1.2, "PBE0-D3(BJ)": 1.3, "r²SCAN-D4": 1.2, "LC-ωPBE-D3(BJ)": 1.2, "CCSD(T)": 1.0}, "agreement": "The 5 methods agree in sign, and span 0.3, or 25% of ωB97M-V's value. They share the structures and the model of the water, whose errors aren't in that spread.", "in_another_continuum": {"ωB97M-V in C-PCM": 2.1}}], "free_energy's_parts_kJ_per_mol": {"ωB97M-V energy in a vacuum": -55.4, "ωB97M-V SMD solvation": 27.5, "B3LYP-D4 nuclear motion, with spin and symmetry": 21.1, "total with no outer waters": -6.8, "ωB97M-V change to the model with outer waters": 0.7, "total with 12 outer waters": -6.1}, "species": [{"species": "[Zr(OH)₄(H₂O)₂]", "spin": "singlet", "coordination_number": 6, "shape": "distorted octahedral", "opposite_each_other": ["H₂O and OH", "H₂O and OH", "OH and OH"], "bonds_to_the_centre": [{"donor": "OH", "B3LYP-D4_lengths_Å": [2.015, 2.015, 2.033, 2.061], "ωB97M-V_bond_orders": [0.83, 0.83, 0.79, 0.7]}, {"donor": "H₂O", "B3LYP-D4_lengths_Å": [2.362, 2.386], "ωB97M-V_bond_orders": [0.27, 0.25]}], "ωB97M-V_charges_e": {"Zr": 1.71, "H₂O, on average": 0.15, "OH, on average": -0.51}, "most_positive_proton": {"on": "O", "ωB97M-V_charge_e": 0.434, "B3LYP-D4_bond_length_Å": 0.97}, "ωB97M-V_levels_eV": {"highest filled": -10.62, "lowest empty": 0.563}, "ωB97M-V_dipole_D": 12.21, "ωB97M-V_SMD_solvation_energy_kJ_per_mol": -176.8, "CCSD_T1_diagnostic": 0.0161, "B3LYP-D4_zero_point_energy_kJ_per_mol": 250.1, "symmetry_number": 2, "searched": {"relaxations by the learned potential": 264, "constitutions ranked by DFT": 14, "forms that DFT began to relax": 6}, "other_forms": [{"form": "[Zr(OH)₄(H₂O)]", "spin": "singlet", "shape": "trigonal bipyramidal", "donors": {"OH": 4, "H₂O": 1}, "free_energy_above_it_with_no_outer_waters_kJ_per_mol": {"ωB97M-V": 7.4, "PBE0-D3(BJ)": 0.7, "r²SCAN-D4": 7.3, "LC-ωPBE-D3(BJ)": 3.1}}, {"form": "[Zr(OH)₄(H₂O)₃]", "spin": "singlet", "shape": "capped octahedral", "donors": {"H₂O": 3, "OH": 4}, "free_energy_above_it_with_no_outer_waters_kJ_per_mol": {"ωB97M-V": 27.1, "PBE0-D3(BJ)": 32.0, "r²SCAN-D4": 24.3, "LC-ωPBE-D3(BJ)": 34.2}}], "its_clusters_with_outer_waters": [{"hydrogen_bonds_given_to_the_outer_waters": 7, "hydrogen_bonds_taken_from_them": 5, "ωB97M-V_charge_on_them_e": 0.01, "B3LYP-D4_bonds_to_the_centre_Å": {"OH": [2.018, 2.043, 2.054, 2.1], "H₂O": [2.294, 2.315]}, "ωB97M-V_chemical_potential_less_that_with_no_outer_waters_kJ_per_mol": -18.4}, {"hydrogen_bonds_given_to_the_outer_waters": 7, "hydrogen_bonds_taken_from_them": 4, "ωB97M-V_charge_on_them_e": 0.1, "B3LYP-D4_bonds_to_the_centre_Å": {"OH": [2.018, 2.028, 2.04, 2.074], "H₂O": [2.307, 2.366]}, "ωB97M-V_chemical_potential_less_that_with_no_outer_waters_kJ_per_mol": -4.7}, {"hydrogen_bonds_given_to_the_outer_waters": 8, "hydrogen_bonds_taken_from_them": 7, "ωB97M-V_charge_on_them_e": -0.05, "B3LYP-D4_bonds_to_the_centre_Å": {"OH": [2.003, 2.031, 2.077, 2.115], "H₂O": [2.304, 2.339]}, "ωB97M-V_chemical_potential_less_that_with_no_outer_waters_kJ_per_mol": -9.5}]}, {"species": "CH₄N₂O", "spin": "singlet", "most_positive_proton": {"on": "N", "ωB97M-V_charge_e": 0.345, "B3LYP-D4_bond_length_Å": 1.014}, "ωB97M-V_most_negative_donor's_charge_e": -0.74, "ωB97M-V_levels_eV": {"highest filled": -10.119, "lowest empty": 1.067}, "ωB97M-V_dipole_D": 6.55, "ωB97M-V_SMD_solvation_energy_kJ_per_mol": -63.9, "CCSD_T1_diagnostic": 0.0142, "B3LYP-D4_zero_point_energy_kJ_per_mol": 162.2, "symmetry_number": 2, "searched": {"relaxations by the learned potential": 132, "constitutions ranked by DFT": 1, "forms that DFT began to relax": 2}, "its_clusters_with_outer_waters": [{"hydrogen_bonds_given_to_the_outer_waters": 4, "hydrogen_bonds_taken_from_them": 3, "ωB97M-V_charge_on_them_e": -0.08, "ωB97M-V_chemical_potential_less_that_with_no_outer_waters_kJ_per_mol": 9.9}, {"hydrogen_bonds_given_to_the_outer_waters": 2, "hydrogen_bonds_taken_from_them": 3, "ωB97M-V_charge_on_them_e": -0.14, "ωB97M-V_chemical_potential_less_that_with_no_outer_waters_kJ_per_mol": 6.2}, {"hydrogen_bonds_given_to_the_outer_waters": 1, "hydrogen_bonds_taken_from_them": 3, "ωB97M-V_charge_on_them_e": -0.14, "ωB97M-V_chemical_potential_less_that_with_no_outer_waters_kJ_per_mol": 19.6}]}, {"species": "[Zr(CH₄N₂O)(OH)₄(H₂O)]", "spin": "singlet", "coordination_number": 6, "shape": "distorted octahedral", "opposite_each_other": ["H₂O and OH", "OH and OH", "OH and carbonyl O of CH₄N₂O"], "bonds_to_the_centre": [{"donor": "carbonyl O of CH₄N₂O", "B3LYP-D4_lengths_Å": [2.29], "ωB97M-V_bond_orders": [0.33]}, {"donor": "OH", "B3LYP-D4_lengths_Å": [2.029, 2.031, 2.038, 2.043], "ωB97M-V_bond_orders": [0.79, 0.79, 0.77, 0.74]}, {"donor": "H₂O", "B3LYP-D4_lengths_Å": [2.372], "ωB97M-V_bond_orders": [0.26]}], "ωB97M-V_charges_e": {"Zr": 1.68, "CH₄N₂O": 0.17, "OH, on average": -0.5, "H₂O": 0.16}, "most_positive_proton": {"on": "O", "ωB97M-V_charge_e": 0.433, "B3LYP-D4_bond_length_Å": 0.97}, "ωB97M-V_levels_eV": {"highest filled": -10.235, "lowest empty": 0.636}, "ωB97M-V_dipole_D": 14.67, "ωB97M-V_SMD_solvation_energy_kJ_per_mol": -182.4, "CCSD_T1_diagnostic": 0.016, "B3LYP-D4_zero_point_energy_kJ_per_mol": 356.0, "symmetry_number": 1, "searched": {"relaxations by the learned potential": 176, "constitutions ranked by DFT": 17, "forms that DFT began to relax": 9}, "other_forms": [{"form": "[Zr(CH₄N₂O)(OH)₄]", "spin": "singlet", "shape": "trigonal bipyramidal", "donors": {"carbonyl O of CH₄N₂O": 1, "OH": 4}, "free_energy_above_it_with_no_outer_waters_kJ_per_mol": {"ωB97M-V": 10.1, "PBE0-D3(BJ)": 4.0, "r²SCAN-D4": 10.9, "LC-ωPBE-D3(BJ)": 5.9}}], "B3LYP-D4_harmonic_wavenumbers_cm⁻¹": "23 56 75 84 94 130 146 151 155 156 175 182 189 197 202 216 234 236 250 254 294 354 358 363 401 459 484 486 512 517 532 543 581 612 710 779 1037 1064 1149 1487 1552 1565 1607 1631 3378 3569 3646 3699 3758 3818 3834 3837 3846 3848", "B3LYP-D4_atoms_Å": "Zr 0.000 0.000 0.000; N 2.439 -3.617 -1.163; C 2.175 -2.429 -0.585; N 3.077 -1.895 0.256; O 1.083 -1.838 -0.834; H 3.315 -4.107 -1.006; H 1.757 -4.017 -1.797; H 2.874 -0.958 0.621; H 3.974 -2.337 0.425; O 0.183 0.664 -1.918; O 1.779 0.634 0.779; O -1.844 -1.116 -0.992; O -1.176 1.538 0.607; O -0.502 -1.246 1.523; H -1.874 -1.187 -1.959; H -1.337 2.348 0.103; H -0.752 -2.179 1.535; H 0.231 0.168 -2.745; H 2.278 1.355 0.369; H -2.108 -1.984 -0.648", "its_clusters_with_outer_waters": [{"hydrogen_bonds_given_to_the_outer_waters": 7, "hydrogen_bonds_taken_from_them": 5, "ωB97M-V_charge_on_them_e": -0.09, "B3LYP-D4_bonds_to_the_centre_Å": {"carbonyl O of CH₄N₂O": [2.305], "OH": [2.012, 2.014, 2.057, 2.113], "H₂O": [2.33]}, "ωB97M-V_chemical_potential_less_that_with_no_outer_waters_kJ_per_mol": -7.3}], "the_first_cluster's_B3LYP-D4_atoms_Å": "Zr 0.000 0.000 0.000; N 1.985 -3.750 -1.402; C 1.922 -2.457 -1.037; N 3.026 -1.859 -0.571; O 0.830 -1.806 -1.166; H 2.825 -4.292 -1.204; H 1.138 -4.224 -1.695; H 2.910 -0.911 -0.194; H 3.854 -2.415 -0.366; O -0.187 0.670 -1.995; O 1.894 0.583 0.348; O -2.105 -0.930 -0.363; O -0.903 1.631 0.762; O -0.081 -1.346 1.554; H -2.518 -0.941 -1.263; H -0.876 2.547 0.402; H -0.509 -2.209 1.438; H 0.195 0.072 -2.655; H 2.302 1.427 0.054; H -2.151 -1.866 -0.051; O -1.819 -3.576 0.209; H -1.660 -3.664 -0.761; H -2.576 -4.149 0.402; O 2.915 3.021 -0.573; H 3.746 2.918 -1.060; H 2.221 3.133 -1.268; O 4.533 -4.389 -0.025; H 5.331 -4.930 0.059; H 4.073 -4.447 0.850; O -3.551 3.161 -1.340; H -3.201 2.587 -2.060; H -3.679 2.542 -0.584; O -3.604 1.395 0.846; H -3.705 0.499 0.486; H -2.615 1.483 0.907; O -1.214 -3.184 -2.490; H -1.911 -2.541 -2.731; H -0.495 -2.629 -2.114; O 2.229 -1.840 2.836; H 2.868 -1.222 2.451; H 1.374 -1.644 2.357; O -2.411 1.444 -3.219; H -2.170 1.809 -4.084; H -1.546 1.210 -2.769; O -1.078 4.141 -0.461; H -1.966 3.890 -0.809; H -0.450 3.910 -1.182; O -3.172 -1.125 -2.867; H -4.133 -1.251 -2.891; H -3.008 -0.192 -3.155; O 0.781 3.145 -2.279; H 0.841 3.383 -3.215; H 0.446 2.203 -2.248; O 3.023 -4.389 2.257; H 2.746 -3.460 2.475; H 3.417 -4.732 3.072"}], "run_times": ["a search by a learned potential (OrbMol-v2, with a cheap continuum), with single points by B3LYP-D4 in C-PCM water in PySCF, 3 runs (3 to 21 atoms): 18 to 189 s each on 8 vCPUs (AMD EPYC).", "relaxation of the likeliest forms by B3LYP-D4 in C-PCM water, in PySCF, 2 runs (18 to 23 atoms): 296 to 849 s each on 8 vCPUs (Intel Xeon).", "a search by a learned potential (OrbMol-v2, with a cheap continuum), with single points and forces by B3LYP-D4 in C-PCM water in PySCF, 2 runs (21 to 26 atoms): 198 to 879 s each on 8 vCPUs (Intel Xeon).", "relaxation of the likeliest forms by B3LYP-D4 in C-PCM water, in PySCF, 2 runs (3 to 8 atoms): 17 to 35 s each on 4 vCPUs (AMD EPYC).", "vibrations by B3LYP-D4 in C-PCM water, in PySCF, 3 runs (3 to 12 atoms): 5 to 289 s each on 4 vCPUs (AMD EPYC, Intel Xeon).", "def2-TZVPD single points in PySCF, in four functionals in SMD water, and in ωB97M-V also in C-PCM and a vacuum, 10 runs (3 to 20 atoms): 11 to 533 s each on 4 vCPUs (AMD EPYC, Intel Xeon).", "vibrations by B3LYP-D4 in C-PCM water, in PySCF, 4 runs (15 to 20 atoms): 212 to 301 s each on 16 vCPUs (AMD EPYC).", "a search for forms with more bound waters by a learned potential (OrbMol-v2, with a cheap continuum), with single points by B3LYP-D4 in C-PCM water in PySCF, 2 runs (21 to 26 atoms): 81 to 102 s each on 8 vCPUs (Intel Xeon).", "a search of outer waters by a learned potential (OrbMol-v2, with a cheap continuum), 7 runs (44 to 56 atoms): 619 to 1,369 s each on 32 vCPUs (AMD EPYC).", "relaxation with outer waters by B3LYP-D4 in C-PCM water, in PySCF, 11 runs (44 to 56 atoms): 217 to 1,828 s each on 16 vCPUs (AMD EPYC, Intel Xeon).", "a search of outer waters by a learned potential (OrbMol-v2, with a cheap continuum), with a closed-shell stand-in for the centre, 4 runs (51 to 56 atoms): 748 to 1,582 s each on 32 vCPUs (AMD EPYC, Intel Xeon).", "vibrations with outer waters by B3LYP-D4 in C-PCM water, in PySCF, 12 runs (44 to 56 atoms): 1,134 to 2,317 s each on 32 vCPUs (AMD EPYC, Intel Xeon).", "def2-TZVPD single points in PySCF, in three functionals in SMD water, 3 runs (51 atoms): 867 to 1,027 s each on 16 vCPUs (AMD EPYC, Intel Xeon).", "def2-TZVPD single points in PySCF, in three functionals in SMD water, 3 runs (44 atoms): 898 to 1,211 s each on 8 vCPUs (AMD EPYC, Intel Xeon).", "def2-TZVPD single points in PySCF, in three functionals in SMD water (56 atoms): 728 s on 32 vCPUs (AMD EPYC)."]}